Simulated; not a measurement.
{"formula": "NbRh6In5", "space_group": "Cmmm", "property": "plasma frequency and Fermi velocity", "method": {"name": "r²SCAN", "program": "The DFT code and BoltzTraP2 26.3.1", "known_error": "In our tests on 28 metals, its plasma frequencies missed the measured ones by 13% in the median and were mostly too high, most of all in the magnets Fe and FeSn, at 1.7 and 2.6 times the measured."}, "notes": ["BoltzTraP2 interpolated the bands from 1134 irreducible k-points. The sums over the Fermi surface are at 300 K, without spin–orbit coupling. The plasma frequency is Drude's, unscreened. All electrons are taken to have one mean free path λ, which isn't calculated. Correlations that make electrons heavier are left out."], "values": {"plasma_frequency_eV": 3.6, "rms_fermi_velocity_1e5_m_per_s": 4.66, "resistivity_times_mean_free_path_1e-16_ohm_m2": 18.4, "lowest_plasma_frequency_eV": 2.14, "highest_plasma_frequency_eV": 5.07, "resistivity_times_mean_free_path_along_best_axis_1e-16_ohm_m2": 9.68, "resistivity_times_mean_free_path_along_worst_axis_1e-16_ohm_m2": 46.9}, "structure": {"cell": {"a": 4.363, "b": 13.035, "c": 6.924}, "sites": [["Nb", "2a", 0, 0, 0], ["Rh", "4l", 0, 0.5, 0.2366], ["Rh", "8n", 0, 0.1632, 0.245], ["In", "2d", 0, 0, 0.5], ["In", "4i", 0, 0.3327, 0], ["In", "4j", 0, 0.335, 0.5]], "relaxed_in": "r²SCAN", "starting_structure": "a calculated one from the Alexandria database"}, "ground_state": {"method": "r²SCAN", "program": "dft", "energy_above_hull_meV_per_atom": 12, "magnetic_order": "none"}, "notes_on_the_results": {"notes": ["The plasma frequency is 5.07 eV along c, 2.94 along a and 2.14 along b, with a root mean square of 3.60. On their own k-mesh, these sums have 0.37 states per eV and atom at the Fermi level.", "The resistivity times λ is 9.68 × 10⁻¹⁶ Ω m² along c, 26.1 along a and 46.9 along b, with a harmonic mean of 18.4."]}, "run_times": {"this_property": ["r²SCAN single point with band energies, 7 runs (12 atoms, 216 k-points): from 11 s (bands at 83 k-points) to 41 s (bands at 1,134 k-points) on 16 vCPUs (AMD EPYC), summing to 2.5 min.", "BoltzTraP2, band interpolation and Boltzmann transport, 4 runs (12 atoms, 6 bands): from 4 s (83 irreducible k-points) to 7 s (1,134 irreducible k-points) on 4 vCPUs (AMD EPYC), summing to 19 s.", "Together these used 40 vCPU-minutes."]}}